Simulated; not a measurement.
{"formula": "LiTbTe2", "space_group": "P-3m1", "property": "relaxed structure and formation energy", "method": {"name": "r²SCAN+rVV10", "program": "our DFT code"}, "notes": ["A learned potential took the relaxation's first steps, and DFT finished it. No distortion of lower symmetry was looked for, except any that an order of spins or orbitals brings, so the crystal may be unstable against one.", "The values with spin–orbit coupling rest on a further run, with no atom moved. All the others leave it out. In our tests on six compounds, our DFT code and VASP differed by 0.01 eV per atom on average in the coupling's effect on the formation energy.", "The hull is built from a list of measured and predicted phases of these elements, in the same method. Most of those were relaxed by a learned potential and then loosely by DFT, which in a few left the potential's cell as it was.", "The formation energy is relative to bcc Li, hcp Tb (taken without spin, though weak 5d moments would lower that metal by about 20 meV per atom in r²SCAN with 4f frozen) and trigonal Te.", "Tb is calculated as trivalent, with its 4f electrons held in the core, so their moment and levels are left out. Its PAW file is pslibrary's, regenerated with an added f projector that was set by agreement with VASP.", "Holding 4f in the core leaves false steps in formation energy from one lanthanide to the next. The energy above the hull mostly cancels these steps. A frozen 4f shell overstates the lanthanides' contraction. In our r²SCAN tests against measured cells, insulators' volumes were typically 2% too large with Pr or Nd and 1 to 2% too small with Dy to Tm, against 0.5% too large with Y, La or Lu.", "Without spin–orbit coupling, a narrow gap in r²SCAN+rVV10 of a compound of Sb, Te, Hg or Tl can be too wide as well as too narrow.", "With spin–orbit coupling a gap in r²SCAN+rVV10 is usually too narrow, so it needn't be nearer the real one than the gap without.", "Its values with spin–orbit coupling are our DFT code's without it, plus the changes that VASP finds in r²SCAN, since our DFT code can't add it with our PAW files that hold 4f electrons in the core."], "structure": {"cell": {"a": 4.287, "c": 7.123}, "sites": [["Li", "1a", 0, 0, 0], ["Tb", "1b", 0, 0, 0.5], ["Te", "2d", "1/3", "2/3", 0.2428]], "relaxed_in": "r²SCAN+rVV10", "before_relaxation": {"source": "a calculated one from the Alexandria database", "space_group": "P-3m1", "cell": {"a": 4.315, "c": 7.167}, "sites": [["Li", "1a", 0, 0, 0], ["Tb", "1b", 0, 0, 0.5], ["Te", "2d", "1/3", "2/3", 0.2423]]}}, "values": {"formation_energy_eV_per_atom": -1.53, "energy_above_hull_meV_per_atom": 0, "band_gap_eV": 1.14, "gap_is_direct": false, "least_direct_gap_eV": 1.92, "density_g_per_cm3": 6.17, "volume_Å3_per_atom": 28.34, "magnetic_order_without_4f_moments": "none", "formation_energy_with_spin_orbit_eV_per_atom": -1.516, "band_gap_with_spin_orbit_eV": 0.83, "least_direct_gap_with_spin_orbit_eV": 1.69, "dimensions_of_bonding": 3, "is_polar": false, "nearest_neighbours_Å": {"Li–Te": 3.02, "Tb–Te": 3.08}, "neighbours": {"Li": "6 Te at 3.02 Å [LiTe₆ octahedron]", "Tb": "6 Te at 3.08 Å [TbTe₆ octahedron]", "Te": "3 Li at 3.02 Å and 3 Tb at 3.08 Å"}, "shortest_distances_of_other_pairs_Å": {"Li–Tb": 3.56}, "lowest_mixture_of_other_formulas": [{"formula": "Tb2Te3", "space_group": "Fddd", "share_of_atoms": 0.625, "formation_energy_eV_per_atom": -1.684, "structure_is_from": "the Materials Project"}, {"formula": "Li2Te", "space_group": "Fm-3m", "share_of_atoms": 0.375, "formation_energy_eV_per_atom": -1.178, "structure_is_from": "the Materials Project"}], "energy_above_that_mixture_meV_per_atom": -36}, "notes_on_the_results": {"notes": ["Through its 6 Te, Li shares faces with 2 Tb, edges with 6 Li, and corners with 12 Tb. Through its 6 Te, Tb shares faces with 2 Li, edges with 6 Tb, and corners with 12 Li.", "Another structure of this formula, one built by analogy with a form of LiTbSe₂, in space group R-3m, is level with the crystal, and has nearly the same volume.", "No moments survive from a start with parallel spins.", "The band gap is indirect, from Γ to L. The least direct gap lies at L.", "In VASP's r²SCAN, the gap with spin–orbit coupling is 0.87 eV, against 1.17 eV without it. Its band edges weren't searched for again with spin–orbit coupling, so its gap with that may be too wide."], "on_the_method": {"known_error": "On compounds with a large volume per atom in our tests, it missed measured formation enthalpies by 0.06 eV per atom and volumes by 1.7% on average. Its competing phases and elements may have used any of our builds. Put on one zero, their energies agreed within 0.13 meV per atom in nine of ten, but about one magnetic run in fifty ended in another state."}}, "run_times": {"relaxation_and_ground_state": ["The learned potential PET-OMat, first guess at the structure, which DFT may not use (4 atoms): 8 s on 4 vCPUs (Intel Xeon).", "Our DFT code, r²SCAN+rVV10 single point, 2 runs (4 atoms): 8 s (450 k-points) and 12 s (108 k-points, spin-polarised) on 4 vCPUs (Intel Xeon).", "Our DFT code, r²SCAN+rVV10 relaxation (4 atoms, 108 k-points, 5 steps): 13 s on 4 vCPUs (Intel Xeon).", "Our DFT code, r²SCAN+rVV10 single point with band energies, 2 runs (4 atoms, 108 k-points): 7 s (bands at 70 k-points) and 9 s (bands at 8 k-points) on 4 vCPUs (Intel Xeon)."]}}